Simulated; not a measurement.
{"formula": "HgZnSe2", "space_group": "I-42d", "property": "piezoelectric response", "method": {"name": "r²SCAN+rVV10, from the Berry phases and stresses of strained cells, the Born charges and the vibrations at Γ, at 0 K, with the response to a field in r²SCAN", "program": "dft", "known_error": "In our tests of r²SCAN on three crystals like wurtzite, d₃₃ was 2 to 20% from the measured one, and a soft crystal's coefficients, or those whose electrons' and atoms' parts largely cancel, can be much further off."}, "notes": ["The coefficients are the independent ones of one domain, in Voigt's notation, with x along a and y in the plane of a and b. e is for a held strain, and d for a free crystal. Both change sign in the inverted crystal.", "The values leave out spin–orbit coupling."], "caution": "Some of these results are doubtful; see the notes after them.", "values": {"largest_longitudinal_e_C_per_m2": 0.32, "largest_longitudinal_d_pC_per_N": 5.5, "largest_shear_d_pC_per_N": 9.6, "size_of_hydrostatic_d_pC_per_N": 0.0, "largest_longitudinal_g_mV_m_per_N": 38.3, "largest_thickness_coupling_k2_percent": 0.7, "largest_shear_thickness_coupling_k2_percent": 1.9, "largest_clamped_film_e31f_C_per_m2": 0.3, "largest_harvesting_figure_GPa": 0.61, "e_C_per_m2": {"e14": 0.27, "e36": 0.28}, "d_pC_per_N": {"d14": 9.6, "d36": 9.6}, "elastic_constants_GPa": {"C11": 77.3, "C12": 53.4, "C13": 52.7, "C33": 73.8, "C44": 28.6, "C66": 29.3}}, "structure": {"cell": {"a": 5.914, "c": 11.631}, "sites": [["Hg", "4a", 0, 0, 0], ["Zn", "4b", 0, 0, 0.5], ["Se", "8d", 0.2815, 0.25, 0.125]], "relaxed_in": "r²SCAN+rVV10", "starting_structure": "a calculated one from the Alexandria database"}, "ground_state": {"method": "r²SCAN+rVV10", "program": "dft", "energy_above_hull_meV_per_atom": 17, "magnetic_order": "none"}, "notes_on_the_results": {"notes": ["The longitudinal e is largest in size along (x, y, z) = (0.58, 0.58, 0.58), at +0.32 C/m². Of that, −0.96 comes from the electrons with the atoms held, and +1.28 from the atoms' shifts.", "A plate's most nearly longitudinal thickness vibration has a coupling k² of up to 0.7%, with the plate's normal along (x, y, z) = (0.58, 0.58, 0.57). Along it, the static permittivity with the cell held is 16.0, and the stiffness against stretching is 99 GPa. A shear thickness vibration's k² is up to 1.9%, with the normal along the lattice's [110]. Its motion is along (x, y, z) = (0.00, 0.00, 1.00), with an e of 0.27 C/m² in size and a stiffness at zero field of 28.6 GPa. The static permittivity along that normal is 15.1.", "In a film that its substrate holds in the plane, the transverse coefficient e₃₁,f, which is the charge on its faces for a stretch in the plane, is up to 0.30 C/m² in size, with the film's normal along (x, y, z) = (0.57, 0.57, 0.58). With that normal, e₃₁,f is −0.30 C/m² for a stretch along (x, y, z) = (0.71, −0.71, 0.00), against −0.29 for one across that. Of the −0.30, +0.91 comes from the electrons with the atoms held, and −1.21 from the atoms' shifts. The harvesting figure e₃₁,f²/ε is up to 0.61 GPa, with the normal along (x, y, z) = (0.58, 0.58, 0.57), where the film's relative permittivity is 16.1.", "In size, the largest longitudinal d is 5.5 pC/N, along (x, y, z) = (0.58, 0.58, 0.58). The largest voltage coefficient g of a plate with electrodes on its faces, which is d over the free crystal's permittivity, both along its normal, is 38.3 mV m/N, along (x, y, z) = (0.59, 0.59, 0.56). The largest shear coefficient of any cut is 9.6 pC/N in size, with the field along a, and the shear in the plane normal to the field. The crystal isn't polar, so an equal pressure on all sides gives no polarisation.", "The electrons' and the atoms' parts largely cancel, so e and the figures that follow from it are rough.", "A run warned that its k-mesh is coarse for the Berry phase, since the states at two neighbouring points overlap by only 0.79. So e and the figures that follow from it may be off, by an amount that we haven't tested.", "The remaining notes are on the crystal's structure and ground state.", "Only estimates put some other structures of this formula higher, so one may still be lower. They rest partly on a stored DFT result in the DFT code's r²SCAN, shifted by a fit to the scale of the DFT code's r²SCAN+rVV10, and partly on a structure that a learned potential relaxed, and DFT didn't.", "In r²SCAN+rVV10, a gap as narrow as this crystal's is often half the real one, or less."]}, "run_times": {"this_property": ["r²SCAN+rVV10 finite-difference Γ-point phonons with their ground state (8 atoms, 200 k-points): 62 s on 16 vCPUs (AMD EPYC).", "r²SCAN DFPT permittivity and Born charges with their ground state (8 atoms, 200 k-points, further k-points of its own for the field's response): 44 s on 16 vCPUs (AMD EPYC).", "r²SCAN+rVV10 single point with Berry-phase polarisation (8 atoms, 8×8×8 k-mesh): 27 s on 4 vCPUs (AMD EPYC).", "r²SCAN+rVV10 single point with Berry-phase polarisation, 4 runs (8 atoms, 8×8×8 k-mesh): 15 to 20 s each on 16 vCPUs (AMD EPYC), summing to 68 s.", "Together these used 48 vCPU-minutes."]}}